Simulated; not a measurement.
{"material": "amorphous Hf₀.₆Mg₀.₄O₁.₆ on 4H-SiC", "family": "amorphous insulators on GaN and silicon carbide", "design": {"channel": "4H-SiC", "host": "Hf", "guest": "Mg", "share": 0.4, "nitrogen": 0}, "what": "one periodic stack of amorphous Hf₀.₆Mg₀.₄O₁.₆ and 4H-SiC(0001), with two interfaces", "formula": "Hf24Mg16C120H24O76Si120", "method": "Quenched from the melt with the learned potential PET-MAD, and partly relaxed in r²SCAN with the channel's inner planes held. The barriers use this stack's line-up, HSE06 edges for the channel, and dielectric-dependent PBE0 edges for the vibrating glass. The channel is two mirrored halves, whose backs are capped with hydrogen and face each other across a gap.", "check_against_measurements": {"summary": "Barriers for holes were compared with 18 photoemission values from three groups, mostly of simple oxides on GaN. A change of insulator within one group's values was 0.63 eV off, against 1.03 eV for predicting no change, but among the metal oxides alone it was hardly better than predicting no change. Barriers for electrons failed the same check (1.6 eV off, no better than no change), and oxynitrides, the interface's own dipole and the other properties are unchecked.", "properties": {"barrier for holes": {"bar": "missed, with an error in a change of 0.63 eV, where 0.5 was allowed and predicting no change gives 1.03", "least_change_taken_as_resolved": "0.65 eV"}}, "failed": {"barrier for electrons": "an error in a change of 1.63 eV, against a bar of 0.50 and 1.60 for predicting no change"}}, "known_limit": "Against 12 measured cases on GaN and SiC, ten of this method's conduction edges were within about 0.8 eV, as often high as low. MgO's was about 3 eV too low, and that of an oxide of Al and Ti 1.5 eV too high. So a change in the barrier for electrons between insulators was no better than predicting none.", "caveats": ["By our own rule, a cell is partly crystallised if its cations' strongest Bragg peak is over half a perfect crystal's. Glassy ones have 0.15 to 0.4 of it, and some lie between.", "The hybrid's gaps of these glasses can miss those of real films by about 2 eV either way. Silica's is 9.9 eV against a measured 8.9 (Afanas'ev and Stesmans, 2000), and MgO's barriers on GaN are 2.3 eV for holes and 0.1 for electrons, against a measured 1.2 and 2.8 (Supardan and colleagues, 2019)."], "against_photoemission": "This very pair wasn't compared. In the check's HfO₂ on 4H-SiC, the insulator's conduction edge over the channel's valence edge is 0.23 eV above one group's measured value, and the barrier for holes is 0.57 eV above one group's measured value. This design may miss by another amount.", "quench_ps": 13.8, "partly_crystallised": false, "strongest_bragg_peak_of_the_cations": 0.373, "barriers_ev": {"electrons": 0.42, "holes": 2.682}, "r2scan_gap_at_one_k_point_ev": 2.531, "largest_force_left_ev_angstrom": 0.072, "structure_from_learned_potential": {"lattice_angstrom": [[9.228, 5.328, 0.0], [-9.228, 5.328, 0.0], [0.0, 0.0, 45.422]], "sites_fractional": [["Si", 0.9996, 0.4994, 0.6037], ["Si", 0.1633, 0.8298, 0.6048], ["Si", 0.9949, 0.995, 0.6024], ["Si", 0.1633, 0.3294, 0.6045], ["Si", 0.3309, 0.6662, 0.6043], ["Si", 0.3303, 0.1659, 0.6034], ["Si", 0.4981, 0.4993, 0.6035], ["Si", 0.6629, 0.8303, 0.6033], ["Si", 0.4969, 0.9984, 0.6028], ["Si", 0.663, 0.3311, 0.6026], ["Si", 0.8305, 0.6659, 0.6042], ["Si", 0.8296, 0.1639, 0.6033], ["C", 0.1654, 0.665, 0.5897], ["C", 0.3298, 0.9987, 0.5902], ["C", 0.1637, 0.1638, 0.5895], ["C", 0.3307, 0.4985, 0.5905], ["C", 0.4971, 0.8313, 0.5897], ["C", 0.4974, 0.3324, 0.5896], ["C", 0.6634, 0.665, 0.5895], ["C", 0.8291, 0.9977, 0.5894], ["C", 0.6647, 0.1657, 0.5892], ["C", 0.8314, 0.4976, 0.5899], ["C", 0.9983, 0.8309, 0.5896], ["C", 0.9974, 0.3311, 0.5901], ["Si", 0.1665, 0.6664, 0.5482], ["Si", 0.3322, 0.9996, 0.5483], ["Si", 0.1663, 0.1662, 0.548], ["Si", 0.3328, 0.4999, 0.5484], ["Si", 0.4992, 0.8326, 0.5481], ["Si", 0.4996, 0.3333, 0.5479], ["Si", 0.666, 0.6664, 0.548], ["Si", 0.8324, 0.9996, 0.5478], ["Si", 0.6667, 0.1668, 0.5478], ["Si", 0.8332, 0.4996, 0.5482], ["Si", 1.0, 0.8327, 0.5482], ["Si", 0.9996, 0.333, 0.5483], ["C", 0.1667, 0.5, 0.5342], ["C", 0.3333, 0.8333, 0.5342], ["C", 0.1667, 1.0, 0.5342], ["C", 0.3333, 0.3333, 0.5342], ["C", 0.5, 0.6667, 0.5342], ["C", 0.5, 0.1667, 0.5342], ["C", 0.6667, 0.5, 0.5342], ["C", 0.8333, 0.8333, 0.5342], ["C", 0.6667, 1.0, 0.5342], ["C", 0.8333, 0.3333, 0.5342], ["C", 0.0, 0.6667, 0.5342], ["C", 0.0, 0.1667, 0.5342], ["Si", 0.1667, 0.5, 0.4925], ["Si", 0.3333, 0.8333, 0.4925], ["Si", 0.1667, 1.0, 0.4925], ["Si", 0.3333, 0.3333, 0.4925], ["Si", 0.5, 0.6667, 0.4925], ["Si", 0.5, 0.1667, 0.4925], ["Si", 0.6667, 0.5, 0.4925], ["Si", 0.8333, 0.8333, 0.4925], ["Si", 0.6667, 1.0, 0.4925], ["Si", 0.8333, 0.3333, 0.4925], ["Si", 0.0, 0.6667, 0.4925], ["Si", 0.0, 0.1667, 0.4925], ["C", 0.1667, 0.6667, 0.4786], ["C", 0.3333, 0.0, 0.4786], ["C", 0.1667, 0.1667, 0.4786], ["C", 0.3333, 0.5, 0.4786], ["C", 0.5, 0.8333, 0.4786], ["C", 0.5, 0.3333, 0.4786], ["C", 0.6667, 0.6667, 0.4786], ["C", 0.8333, 0.0, 0.4786], ["C", 0.6667, 0.1667, 0.4786], ["C", 0.8333, 0.5, 0.4786], ["C", 0.0, 0.8333, 0.4786], ["C", 0.0, 0.3333, 0.4786], ["Si", 0.1667, 0.6667, 0.437], ["Si", 0.3333, 0.0, 0.437], ["Si", 0.1667, 0.1667, 0.437], ["Si", 0.3333, 0.5, 0.437], ["Si", 0.5, 0.8333, 0.437], ["Si", 0.5, 0.3333, 0.437], ["Si", 0.6667, 0.6667, 0.437], ["Si", 0.8333, 0.0, 0.437], ["Si", 0.6667, 0.1667, 0.437], ["Si", 0.8333, 0.5, 0.437], ["Si", 0.0, 0.8333, 0.437], ["Si", 0.0, 0.3333, 0.437], ["C", 1.0, 0.5, 0.4233], ["C", 0.1667, 0.8333, 0.4233], ["C", 0.0, 0.0, 0.4233], ["C", 0.1667, 0.3333, 0.4233], ["C", 0.3333, 0.6667, 0.4233], ["C", 0.3333, 0.1667, 0.4233], ["C", 0.5, 0.5, 0.4233], ["C", 0.6667, 0.8333, 0.4233], ["C", 0.5, 1.0, 0.4233], ["C", 0.6667, 0.3333, 0.4233], ["C", 0.8333, 0.6667, 0.4233], ["C", 0.8333, 0.1667, 0.4233], ["Si", 1.0, 0.5, 0.3816], ["Si", 0.1667, 0.8333, 0.3816], ["Si", 0.0, 0.0, 0.3816], ["Si", 0.1667, 0.3333, 0.3816], ["Si", 0.3333, 0.6667, 0.3816], ["Si", 0.3333, 0.1667, 0.3816], ["Si", 0.5, 0.5, 0.3816], ["Si", 0.6667, 0.8333, 0.3816], ["Si", 0.5, 1.0, 0.3816], ["Si", 0.6667, 0.3333, 0.3816], ["Si", 0.8333, 0.6667, 0.3816], ["Si", 0.8333, 0.1667, 0.3816], ["C", 0.1667, 0.6667, 0.3677], ["C", 0.3333, 0.0, 0.3677], ["C", 0.1667, 0.1667, 0.3677], ["C", 0.3333, 0.5, 0.3677], ["C", 0.5, 0.8333, 0.3677], ["C", 0.5, 0.3333, 0.3677], ["C", 0.6667, 0.6667, 0.3677], ["C", 0.8333, 0.0, 0.3677], ["C", 0.6667, 0.1667, 0.3677], ["C", 0.8333, 0.5, 0.3677], ["C", 0.0, 0.8333, 0.3677], ["C", 0.0, 0.3333, 0.3677], ["H", 0.1667, 0.6667, 0.3442], ["H", 0.3333, 0.0, 0.3442], ["H", 0.1667, 0.1667, 0.3442], ["H", 0.3333, 0.5, 0.3442], ["H", 0.5, 0.8333, 0.3442], ["H", 0.5, 0.3333, 0.3442], ["H", 0.6667, 0.6667, 0.3442], ["H", 0.8333, 0.0, 0.3442], ["H", 0.6667, 0.1667, 0.3442], ["H", 0.8333, 0.5, 0.3442], ["H", 0.0, 0.8333, 0.3442], ["H", 0.0, 0.3333, 0.3442], ["Si", 0.0042, 0.5044, 0.9999], ["Si", 0.1681, 0.8366, 0.0], ["Si", 0.9984, 0.0009, 0.0007], ["Si", 0.1642, 0.3338, 0.9999], ["Si", 0.3359, 0.6725, 0.001], ["Si", 0.3326, 0.167, 0.9998], ["Si", 0.4981, 0.4994, 0.998], ["Si", 0.6634, 0.8346, 0.0], ["Si", 0.5045, 0.0073, 0.0009], ["Si", 0.6705, 0.3409, 0.0004], ["Si", 0.8327, 0.6723, 0.0002], ["Si", 0.8343, 0.1716, 0.0004], ["C", 0.1687, 0.6708, 0.014], ["C", 0.3349, 0.0029, 0.0138], ["C", 0.1674, 0.1685, 0.0135], ["C", 0.3335, 0.5019, 0.013], ["C", 0.501, 0.8387, 0.0141], ["C", 0.4995, 0.3349, 0.0129], ["C", 0.663, 0.6669, 0.0133], ["C", 0.8311, 0.0016, 0.0137], ["C", 0.6685, 0.1726, 0.0143], ["C", 0.8369, 0.506, 0.0136], ["C", 0.0014, 0.8357, 0.014], ["C", 0.0008, 0.3366, 0.0142], ["Si", 0.1668, 0.6673, 0.0555], ["Si", 0.3335, 0.0006, 0.0555], ["Si", 0.1669, 0.167, 0.0553], ["Si", 0.3336, 0.5002, 0.055], ["Si", 0.5003, 0.8343, 0.0557], ["Si", 0.4997, 0.3337, 0.0551], ["Si", 0.6656, 0.6663, 0.0551], ["Si", 0.8327, 0.0001, 0.0553], ["Si", 0.667, 0.1678, 0.0556], ["Si", 0.8341, 0.501, 0.0553], ["Si", 0.0003, 0.8335, 0.0555], ["Si", 0.0001, 0.3339, 0.0555], ["C", 0.1667, 0.5, 0.0692], ["C", 0.3333, 0.8333, 0.0692], ["C", 0.1667, 1.0, 0.0692], ["C", 0.3333, 0.3333, 0.0692], ["C", 0.5, 0.6667, 0.0692], ["C", 0.5, 0.1667, 0.0692], ["C", 0.6667, 0.5, 0.0692], ["C", 0.8333, 0.8333, 0.0692], ["C", 0.6667, 1.0, 0.0692], ["C", 0.8333, 0.3333, 0.0692], ["C", 0.0, 0.6667, 0.0692], ["C", 0.0, 0.1667, 0.0692], ["Si", 0.1667, 0.5, 0.1109], ["Si", 0.3333, 0.8333, 0.1109], ["Si", 0.1667, 1.0, 0.1109], ["Si", 0.3333, 0.3333, 0.1109], ["Si", 0.5, 0.6667, 0.1109], ["Si", 0.5, 0.1667, 0.1109], ["Si", 0.6667, 0.5, 0.1109], ["Si", 0.8333, 0.8333, 0.1109], ["Si", 0.6667, 1.0, 0.1109], ["Si", 0.8333, 0.3333, 0.1109], ["Si", 0.0, 0.6667, 0.1109], ["Si", 0.0, 0.1667, 0.1109], ["C", 0.1667, 0.6667, 0.1247], ["C", 0.3333, 0.0, 0.1247], ["C", 0.1667, 0.1667, 0.1247], ["C", 0.3333, 0.5, 0.1247], ["C", 0.5, 0.8333, 0.1247], ["C", 0.5, 0.3333, 0.1247], ["C", 0.6667, 0.6667, 0.1247], ["C", 0.8333, 0.0, 0.1247], ["C", 0.6667, 0.1667, 0.1247], ["C", 0.8333, 0.5, 0.1247], ["C", 0.0, 0.8333, 0.1247], ["C", 0.0, 0.3333, 0.1247], ["Si", 0.1667, 0.6667, 0.1663], ["Si", 0.3333, 0.0, 0.1663], ["Si", 0.1667, 0.1667, 0.1663], ["Si", 0.3333, 0.5, 0.1663], ["Si", 0.5, 0.8333, 0.1663], ["Si", 0.5, 0.3333, 0.1663], ["Si", 0.6667, 0.6667, 0.1663], ["Si", 0.8333, 0.0, 0.1663], ["Si", 0.6667, 0.1667, 0.1663], ["Si", 0.8333, 0.5, 0.1663], ["Si", 0.0, 0.8333, 0.1663], ["Si", 0.0, 0.3333, 0.1663], ["C", 1.0, 0.5, 0.18], ["C", 0.1667, 0.8333, 0.18], ["C", 0.0, 0.0, 0.18], ["C", 0.1667, 0.3333, 0.18], ["C", 0.3333, 0.6667, 0.18], ["C", 0.3333, 0.1667, 0.18], ["C", 0.5, 0.5, 0.18], ["C", 0.6667, 0.8333, 0.18], ["C", 0.5, 1.0, 0.18], ["C", 0.6667, 0.3333, 0.18], ["C", 0.8333, 0.6667, 0.18], ["C", 0.8333, 0.1667, 0.18], ["Si", 1.0, 0.5, 0.2217], ["Si", 0.1667, 0.8333, 0.2217], ["Si", 0.0, 0.0, 0.2217], ["Si", 0.1667, 0.3333, 0.2217], ["Si", 0.3333, 0.6667, 0.2217], ["Si", 0.3333, 0.1667, 0.2217], ["Si", 0.5, 0.5, 0.2217], ["Si", 0.6667, 0.8333, 0.2217], ["Si", 0.5, 1.0, 0.2217], ["Si", 0.6667, 0.3333, 0.2217], ["Si", 0.8333, 0.6667, 0.2217], ["Si", 0.8333, 0.1667, 0.2217], ["C", 0.1667, 0.6667, 0.2356], ["C", 0.3333, 0.0, 0.2356], ["C", 0.1667, 0.1667, 0.2356], ["C", 0.3333, 0.5, 0.2356], ["C", 0.5, 0.8333, 0.2356], ["C", 0.5, 0.3333, 0.2356], ["C", 0.6667, 0.6667, 0.2356], ["C", 0.8333, 0.0, 0.2356], ["C", 0.6667, 0.1667, 0.2356], ["C", 0.8333, 0.5, 0.2356], ["C", 0.0, 0.8333, 0.2356], ["C", 0.0, 0.3333, 0.2356], ["H", 0.1667, 0.6667, 0.2592], ["H", 0.3333, 0.0, 0.2592], ["H", 0.1667, 0.1667, 0.2592], ["H", 0.3333, 0.5, 0.2592], ["H", 0.5, 0.8333, 0.2592], ["H", 0.5, 0.3333, 0.2592], ["H", 0.6667, 0.6667, 0.2592], ["H", 0.8333, 0.0, 0.2592], ["H", 0.6667, 0.1667, 0.2592], ["H", 0.8333, 0.5, 0.2592], ["H", 0.0, 0.8333, 0.2592], ["H", 0.0, 0.3333, 0.2592], ["O", 0.8269, 0.8399, 0.6959], ["O", 0.598, 0.1481, 0.7964], ["Hf", 0.9883, 0.8177, 0.7103], ["O", 0.0848, 0.5055, 0.8697], ["Mg", 0.8714, 0.5471, 0.9442], ["O", 0.3227, 0.8277, 0.6991], ["O", 0.5036, 0.1828, 0.9196], ["Hf", 0.0108, 0.3799, 0.7705], ["O", 0.653, 0.326, 0.6398], ["O", 0.6614, 0.897, 0.7518], ["Mg", 0.1826, 0.5056, 0.9446], ["O", 0.2163, 0.4987, 0.7905], ["O", 0.4269, 0.8778, 0.9113], ["O", 0.8204, 0.157, 0.6402], ["Mg", 0.278, 0.4758, 0.7165], ["O", 0.761, 0.3668, 0.8505], ["O", 0.7906, 0.883, 0.8056], ["O", 0.4854, 0.1616, 0.6898], ["O", 0.0214, 0.5427, 0.8058], ["Hf", 0.8054, 0.8427, 0.763], ["Hf", 0.8161, 0.4324, 0.721], ["O", 0.8611, 0.1951, 0.7961], ["O", 0.6378, 0.3746, 0.7456], ["O", 0.4925, 0.4084, 0.887], ["Hf", 0.1893, 0.5748, 0.8309], ["O", 0.9765, 0.8069, 0.7912], ["Hf", 0.7845, 0.9785, 0.8817], ["O", 0.8296, 0.6804, 0.9644], ["O", 0.4884, 0.6475, 0.7078], ["Hf", 0.8268, 0.9771, 0.6682], ["O", 0.1863, 0.8506, 0.9638], ["Mg", 0.0999, 0.1603, 0.7221], ["O", 0.9767, 0.6396, 0.6928], ["O", 0.2414, 0.2619, 0.9126], ["Hf", 0.3296, 0.0097, 0.7203], ["O", 0.4502, 0.3172, 0.813], ["Hf", 0.4325, 0.3277, 0.9296], ["O", 0.2446, 0.9559, 0.8949], ["O", 0.9845, 0.9899, 0.7464], ["Mg", 0.1381, 0.006, 0.7742], ["O", 0.7839, 0.6692, 0.7413], ["O", 0.9937, 0.7218, 0.8545], ["O", 0.6508, 0.8249, 0.9637], ["Hf", 0.9168, 0.5227, 0.8769], ["O", 0.9891, 0.996, 0.9653], ["Hf", 0.7041, 0.2105, 0.9355], ["O", 0.6642, 0.9929, 0.6897], ["O", 0.927, 0.9248, 0.8557], ["Mg", 0.8222, 0.8385, 0.9425], ["O", 0.8295, 0.1812, 0.9647], ["Mg", 0.3045, 0.4234, 0.8823], ["Mg", 0.1481, 0.1416, 0.6601], ["Hf", 0.1836, 0.6817, 0.6702], ["O", 0.5092, 0.144, 0.8536], ["O", 0.6067, 0.9634, 0.8558], ["O", 0.5061, 0.0086, 0.6383], ["Mg", 0.4988, 0.6623, 0.6617], ["O", 0.1359, 0.1639, 0.8], ["O", 0.9838, 0.993, 0.6383], ["Hf", 0.3431, 0.9858, 0.9373], ["O", 0.3216, 0.1296, 0.7544], ["O", 0.825, 0.6605, 0.639], ["Hf", 0.2988, 0.3665, 0.7975], ["O", 0.9903, 0.5286, 0.7475], ["O", 0.8264, 0.397, 0.9128], ["O", 0.154, 0.3154, 0.6399], ["O", 0.0003, 0.1564, 0.6862], ["O", 0.1586, 0.5043, 0.6895], ["Hf", 0.4906, 0.7444, 0.9297], ["O", 0.8246, 0.2603, 0.7416], ["Hf", 0.0325, 0.8693, 0.8882], ["O", 0.441, 0.4641, 0.7629], ["Mg", 0.072, 0.1547, 0.938], ["O", 0.3313, 0.1573, 0.9625], ["O", 0.6706, 0.4753, 0.6919], ["O", 0.3417, 0.6777, 0.9648], ["O", 0.8204, 0.331, 0.6844], ["O", 0.9417, 0.6822, 0.909], ["Hf", 0.8586, 0.7564, 0.8276], ["O", 0.166, 0.8172, 0.6402], ["Hf", 0.6421, 0.1415, 0.6678], ["O", 0.496, 0.4966, 0.6404], ["Hf", 0.7113, 0.1675, 0.8346], ["O", 0.6639, 0.7884, 0.9053], ["O", 0.3334, 0.5646, 0.9128], ["Hf", 0.4133, 0.9401, 0.8683], ["O", 0.5138, 0.021, 0.964], ["Mg", 0.8341, 0.5116, 0.6594], ["O", 0.6838, 0.3562, 0.9642], ["O", 0.3769, 0.3621, 0.7013], ["Hf", 0.6811, 0.0903, 0.7629], ["Hf", 0.4858, 0.3357, 0.6682], ["O", 0.6898, 0.5728, 0.8379], ["O", 0.9509, 0.9805, 0.91], ["Hf", 0.5622, 0.3663, 0.8497], ["Mg", 0.5133, 0.8473, 0.7169], ["O", 0.877, 0.1517, 0.8526], ["O", 0.0042, 0.502, 0.6402], ["O", 0.1377, 0.8471, 0.7435], ["O", 0.0174, 0.5143, 0.9638], ["Mg", 0.0447, 0.6864, 0.7738], ["O", 0.5004, 0.0111, 0.7403], ["O", 0.4887, 0.4825, 0.9614], ["O", 0.3355, 0.6712, 0.641], ["O", 0.1558, 0.0143, 0.6972], ["Mg", 0.0112, 0.3363, 0.6662], ["Mg", 0.9485, 0.0899, 0.819], ["O", 0.303, 0.7846, 0.8403], ["O", 0.6615, 0.8273, 0.6397], ["O", 0.2906, 0.4494, 0.8397], ["O", 0.1324, 0.3303, 0.745], ["Mg", 0.5013, 0.2496, 0.7757], ["Hf", 0.5668, 0.5144, 0.728], ["O", 0.3316, 0.1825, 0.64], ["O", 0.7431, 0.0908, 0.909], ["O", 0.1541, 0.3295, 0.964]]}, "structure_after_r2scan": {"lattice_angstrom": [[9.228, 5.328, 0.0], [-9.228, 5.328, 0.0], [0.0, 0.0, 45.422]], "sites_fractional": [["Si", 0.0006, 0.4993, 0.6035], ["Si", 0.164, 0.8292, 0.6046], ["Si", 0.9964, 0.9949, 0.6021], ["Si", 0.1642, 0.3292, 0.6041], ["Si", 0.3322, 0.666, 0.6039], ["Si", 0.3312, 0.1654, 0.6032], ["Si", 0.4989, 0.4987, 0.6033], ["Si", 0.6641, 0.8301, 0.603], ["Si", 0.4981, 0.9983, 0.6027], ["Si", 0.6643, 0.3308, 0.6025], ["Si", 0.8312, 0.6655, 0.6041], ["Si", 0.8308, 0.1637, 0.603], ["C", 0.1663, 0.6649, 0.5896], ["C", 0.3307, 0.9983, 0.5903], ["C", 0.1647, 0.1637, 0.5894], ["C", 0.3317, 0.4982, 0.5904], ["C", 0.4983, 0.8315, 0.5896], ["C", 0.4985, 0.332, 0.5896], ["C", 0.6642, 0.6646, 0.5894], ["C", 0.8304, 0.9975, 0.5894], ["C", 0.6657, 0.1655, 0.5892], ["C", 0.8323, 0.4976, 0.5899], ["C", 0.999, 0.8305, 0.5896], ["C", 0.9983, 0.3311, 0.5901], ["Si", 0.1667, 0.6663, 0.5481], ["Si", 0.3323, 0.9995, 0.5483], ["Si", 0.1664, 0.166, 0.548], ["Si", 0.3329, 0.4998, 0.5484], ["Si", 0.4995, 0.8326, 0.548], ["Si", 0.4997, 0.3333, 0.5479], ["Si", 0.6661, 0.6663, 0.548], ["Si", 0.8325, 0.9994, 0.5478], ["Si", 0.6669, 0.1668, 0.5477], ["Si", 0.8333, 0.4996, 0.5482], ["Si", 0.0001, 0.8326, 0.5482], ["Si", 0.9996, 0.333, 0.5482], ["C", 0.1667, 0.5, 0.5342], ["C", 0.3333, 0.8333, 0.5342], ["C", 0.1667, 1.0, 0.5342], ["C", 0.3333, 0.3333, 0.5342], ["C", 0.5, 0.6667, 0.5342], ["C", 0.5, 0.1667, 0.5342], ["C", 0.6667, 0.5, 0.5342], ["C", 0.8333, 0.8333, 0.5342], ["C", 0.6667, 1.0, 0.5342], ["C", 0.8333, 0.3333, 0.5342], ["C", 0.0, 0.6667, 0.5342], ["C", 0.0, 0.1667, 0.5342], ["Si", 0.1667, 0.5, 0.4925], ["Si", 0.3333, 0.8333, 0.4925], ["Si", 0.1667, 1.0, 0.4925], ["Si", 0.3333, 0.3333, 0.4925], ["Si", 0.5, 0.6667, 0.4925], ["Si", 0.5, 0.1667, 0.4925], ["Si", 0.6667, 0.5, 0.4925], ["Si", 0.8333, 0.8333, 0.4925], ["Si", 0.6667, 1.0, 0.4925], ["Si", 0.8333, 0.3333, 0.4925], ["Si", 0.0, 0.6667, 0.4925], ["Si", 0.0, 0.1667, 0.4925], ["C", 0.1667, 0.6667, 0.4786], ["C", 0.3333, 0.0, 0.4786], ["C", 0.1667, 0.1667, 0.4786], ["C", 0.3333, 0.5, 0.4786], ["C", 0.5, 0.8333, 0.4786], ["C", 0.5, 0.3333, 0.4786], ["C", 0.6667, 0.6667, 0.4786], ["C", 0.8333, 0.0, 0.4786], ["C", 0.6667, 0.1667, 0.4786], ["C", 0.8333, 0.5, 0.4786], ["C", 0.0, 0.8333, 0.4786], ["C", 0.0, 0.3333, 0.4786], ["Si", 0.1667, 0.6667, 0.437], ["Si", 0.3333, 0.0, 0.437], ["Si", 0.1667, 0.1667, 0.437], ["Si", 0.3333, 0.5, 0.437], ["Si", 0.5, 0.8333, 0.437], ["Si", 0.5, 0.3333, 0.437], ["Si", 0.6667, 0.6667, 0.437], ["Si", 0.8333, 0.0, 0.437], ["Si", 0.6667, 0.1667, 0.437], ["Si", 0.8333, 0.5, 0.437], ["Si", 0.0, 0.8333, 0.437], ["Si", 0.0, 0.3333, 0.437], ["C", 1.0, 0.5, 0.4233], ["C", 0.1667, 0.8333, 0.4233], ["C", 0.0, 0.0, 0.4233], ["C", 0.1667, 0.3333, 0.4233], ["C", 0.3333, 0.6667, 0.4233], ["C", 0.3333, 0.1667, 0.4233], ["C", 0.5, 0.5, 0.4233], ["C", 0.6667, 0.8333, 0.4233], ["C", 0.5, 1.0, 0.4233], ["C", 0.6667, 0.3333, 0.4233], ["C", 0.8333, 0.6667, 0.4233], ["C", 0.8333, 0.1667, 0.4233], ["Si", 1.0, 0.5, 0.3816], ["Si", 0.1667, 0.8333, 0.3816], ["Si", 0.0, 0.0, 0.3816], ["Si", 0.1667, 0.3333, 0.3816], ["Si", 0.3333, 0.6667, 0.3816], ["Si", 0.3333, 0.1667, 0.3816], ["Si", 0.5, 0.5, 0.3816], ["Si", 0.6667, 0.8333, 0.3816], ["Si", 0.5, 1.0, 0.3816], ["Si", 0.6667, 0.3333, 0.3816], ["Si", 0.8333, 0.6667, 0.3816], ["Si", 0.8333, 0.1667, 0.3816], ["C", 0.1667, 0.6667, 0.3677], ["C", 0.3333, 0.0, 0.3677], ["C", 0.1667, 0.1667, 0.3677], ["C", 0.3333, 0.5, 0.3677], ["C", 0.5, 0.8333, 0.3677], ["C", 0.5, 0.3333, 0.3677], ["C", 0.6667, 0.6667, 0.3677], ["C", 0.8333, 0.0, 0.3677], ["C", 0.6667, 0.1667, 0.3677], ["C", 0.8333, 0.5, 0.3677], ["C", 0.0, 0.8333, 0.3677], ["C", 0.0, 0.3333, 0.3677], ["H", 0.1667, 0.6667, 0.3442], ["H", 0.3333, 0.0, 0.3442], ["H", 0.1667, 0.1667, 0.3442], ["H", 0.3333, 0.5, 0.3442], ["H", 0.5, 0.8333, 0.3442], ["H", 0.5, 0.3333, 0.3442], ["H", 0.6667, 0.6667, 0.3442], ["H", 0.8333, 0.0, 0.3442], ["H", 0.6667, 0.1667, 0.3442], ["H", 0.8333, 0.5, 0.3442], ["H", 0.0, 0.8333, 0.3442], ["H", 0.0, 0.3333, 0.3442], ["Si", 0.0045, 0.5025, 0.9995], ["Si", 0.1687, 0.8351, 0.9998], ["Si", 0.9988, 0.9996, 0.0008], ["Si", 0.1649, 0.3323, 0.9996], ["Si", 0.3362, 0.6703, 0.0008], ["Si", 0.3337, 0.1647, 0.9999], ["Si", 0.4995, 0.4993, 0.9981], ["Si", 0.6652, 0.8331, 0.0003], ["Si", 0.5062, 0.005, 0.0011], ["Si", 0.6697, 0.3386, 0.9998], ["Si", 0.8339, 0.6703, 1.0], ["Si", 0.8351, 0.1707, 0.0005], ["C", 0.1689, 0.6691, 0.0137], ["C", 0.3359, 0.0011, 0.0138], ["C", 0.1683, 0.1671, 0.0133], ["C", 0.3341, 0.5005, 0.0129], ["C", 0.5017, 0.8363, 0.0141], ["C", 0.4999, 0.3339, 0.0127], ["C", 0.6649, 0.6658, 0.0134], ["C", 0.832, 0.0009, 0.0138], ["C", 0.669, 0.1717, 0.0143], ["C", 0.8366, 0.5035, 0.0132], ["C", 0.002, 0.8344, 0.0139], ["C", 0.0019, 0.3356, 0.0141], ["Si", 0.1667, 0.6669, 0.0553], ["Si", 0.3336, 0.0001, 0.0555], ["Si", 0.1671, 0.1668, 0.0552], ["Si", 0.3336, 0.4998, 0.0549], ["Si", 0.5003, 0.8338, 0.0556], ["Si", 0.4998, 0.3335, 0.055], ["Si", 0.6659, 0.666, 0.0551], ["Si", 0.8327, 1.0, 0.0554], ["Si", 0.667, 0.1677, 0.0556], ["Si", 0.8342, 0.5006, 0.0551], ["Si", 0.0004, 0.8331, 0.0554], ["Si", 0.0003, 0.3339, 0.0554], ["C", 0.1667, 0.5, 0.0692], ["C", 0.3333, 0.8333, 0.0692], ["C", 0.1667, 1.0, 0.0692], ["C", 0.3333, 0.3333, 0.0692], ["C", 0.5, 0.6667, 0.0692], ["C", 0.5, 0.1667, 0.0692], ["C", 0.6667, 0.5, 0.0692], ["C", 0.8333, 0.8333, 0.0692], ["C", 0.6667, 1.0, 0.0692], ["C", 0.8333, 0.3333, 0.0692], ["C", 0.0, 0.6667, 0.0692], ["C", 0.0, 0.1667, 0.0692], ["Si", 0.1667, 0.5, 0.1109], ["Si", 0.3333, 0.8333, 0.1109], ["Si", 0.1667, 1.0, 0.1109], ["Si", 0.3333, 0.3333, 0.1109], ["Si", 0.5, 0.6667, 0.1109], ["Si", 0.5, 0.1667, 0.1109], ["Si", 0.6667, 0.5, 0.1109], ["Si", 0.8333, 0.8333, 0.1109], ["Si", 0.6667, 1.0, 0.1109], ["Si", 0.8333, 0.3333, 0.1109], ["Si", 0.0, 0.6667, 0.1109], ["Si", 0.0, 0.1667, 0.1109], ["C", 0.1667, 0.6667, 0.1247], ["C", 0.3333, 0.0, 0.1247], ["C", 0.1667, 0.1667, 0.1247], ["C", 0.3333, 0.5, 0.1247], ["C", 0.5, 0.8333, 0.1247], ["C", 0.5, 0.3333, 0.1247], ["C", 0.6667, 0.6667, 0.1247], ["C", 0.8333, 0.0, 0.1247], ["C", 0.6667, 0.1667, 0.1247], ["C", 0.8333, 0.5, 0.1247], ["C", 0.0, 0.8333, 0.1247], ["C", 0.0, 0.3333, 0.1247], ["Si", 0.1667, 0.6667, 0.1663], ["Si", 0.3333, 0.0, 0.1663], ["Si", 0.1667, 0.1667, 0.1663], ["Si", 0.3333, 0.5, 0.1663], ["Si", 0.5, 0.8333, 0.1663], ["Si", 0.5, 0.3333, 0.1663], ["Si", 0.6667, 0.6667, 0.1663], ["Si", 0.8333, 0.0, 0.1663], ["Si", 0.6667, 0.1667, 0.1663], ["Si", 0.8333, 0.5, 0.1663], ["Si", 0.0, 0.8333, 0.1663], ["Si", 0.0, 0.3333, 0.1663], ["C", 1.0, 0.5, 0.18], ["C", 0.1667, 0.8333, 0.18], ["C", 0.0, 0.0, 0.18], ["C", 0.1667, 0.3333, 0.18], ["C", 0.3333, 0.6667, 0.18], ["C", 0.3333, 0.1667, 0.18], ["C", 0.5, 0.5, 0.18], ["C", 0.6667, 0.8333, 0.18], ["C", 0.5, 1.0, 0.18], ["C", 0.6667, 0.3333, 0.18], ["C", 0.8333, 0.6667, 0.18], ["C", 0.8333, 0.1667, 0.18], ["Si", 1.0, 0.5, 0.2217], ["Si", 0.1667, 0.8333, 0.2217], ["Si", 0.0, 0.0, 0.2217], ["Si", 0.1667, 0.3333, 0.2217], ["Si", 0.3333, 0.6667, 0.2217], ["Si", 0.3333, 0.1667, 0.2217], ["Si", 0.5, 0.5, 0.2217], ["Si", 0.6667, 0.8333, 0.2217], ["Si", 0.5, 1.0, 0.2217], ["Si", 0.6667, 0.3333, 0.2217], ["Si", 0.8333, 0.6667, 0.2217], ["Si", 0.8333, 0.1667, 0.2217], ["C", 0.1667, 0.6667, 0.2356], ["C", 0.3333, 0.0, 0.2356], ["C", 0.1667, 0.1667, 0.2356], ["C", 0.3333, 0.5, 0.2356], ["C", 0.5, 0.8333, 0.2356], ["C", 0.5, 0.3333, 0.2356], ["C", 0.6667, 0.6667, 0.2356], ["C", 0.8333, 0.0, 0.2356], ["C", 0.6667, 0.1667, 0.2356], ["C", 0.8333, 0.5, 0.2356], ["C", 0.0, 0.8333, 0.2356], ["C", 0.0, 0.3333, 0.2356], ["H", 0.1667, 0.6667, 0.2592], ["H", 0.3333, 0.0, 0.2592], ["H", 0.1667, 0.1667, 0.2592], ["H", 0.3333, 0.5, 0.2592], ["H", 0.5, 0.8333, 0.2592], ["H", 0.5, 0.3333, 0.2592], ["H", 0.6667, 0.6667, 0.2592], ["H", 0.8333, 0.0, 0.2592], ["H", 0.6667, 0.1667, 0.2592], ["H", 0.8333, 0.5, 0.2592], ["H", 0.0, 0.8333, 0.2592], ["H", 0.0, 0.3333, 0.2592], ["O", 0.8366, 0.8413, 0.6955], ["O", 0.6065, 0.1386, 0.7958], ["Hf", 0.9943, 0.817, 0.711], ["O", 0.0727, 0.4927, 0.8691], ["Mg", 0.8719, 0.5443, 0.9431], ["O", 0.3274, 0.8269, 0.6986], ["O", 0.5084, 0.1718, 0.9191], ["Hf", 0.0158, 0.3714, 0.7705], ["O", 0.6559, 0.3251, 0.6398], ["O", 0.6701, 0.8897, 0.7522], ["Mg", 0.1824, 0.5019, 0.944], ["O", 0.2159, 0.4765, 0.792], ["O", 0.4396, 0.869, 0.9125], ["O", 0.8228, 0.1567, 0.6401], ["Mg", 0.279, 0.4695, 0.715], ["O", 0.7645, 0.3321, 0.8511], ["O", 0.7893, 0.8563, 0.8074], ["O", 0.4897, 0.16, 0.6898], ["O", 0.0287, 0.5346, 0.8053], ["Hf", 0.8102, 0.833, 0.7644], ["Hf", 0.825, 0.4324, 0.721], ["O", 0.8687, 0.1753, 0.7947], ["O", 0.6463, 0.3735, 0.7458], ["O", 0.5062, 0.3992, 0.8879], ["Hf", 0.1895, 0.5573, 0.8324], ["O", 0.9881, 0.7988, 0.7918], ["Hf", 0.7975, 0.9738, 0.8828], ["O", 0.8325, 0.6769, 0.9642], ["O", 0.4912, 0.6429, 0.7078], ["Hf", 0.8301, 0.9744, 0.6678], ["O", 0.1876, 0.8476, 0.9635], ["Mg", 0.0947, 0.1513, 0.7221], ["O", 0.9813, 0.6393, 0.693], ["O", 0.2587, 0.2543, 0.9135], ["Hf", 0.3384, 0.0093, 0.7201], ["O", 0.4773, 0.3269, 0.8149], ["Hf", 0.4493, 0.3236, 0.9313], ["O", 0.2556, 0.9424, 0.8953], ["O", 0.9893, 0.982, 0.7476], ["Mg", 0.1492, 0.999, 0.7741], ["O", 0.7895, 0.6656, 0.7409], ["O", 0.0265, 0.7303, 0.854], ["O", 0.6555, 0.8222, 0.964], ["Hf", 0.9068, 0.5183, 0.8746], ["O", 0.99, 0.9944, 0.9655], ["Hf", 0.7105, 0.2074, 0.9348], ["O", 0.6681, 0.9908, 0.6896], ["O", 0.9369, 0.9138, 0.8556], ["Mg", 0.8288, 0.837, 0.9426], ["O", 0.831, 0.1825, 0.9649], ["Mg", 0.3209, 0.4137, 0.8834], ["Mg", 0.1513, 0.1431, 0.6599], ["Hf", 0.187, 0.6811, 0.6696], ["O", 0.5054, 0.1199, 0.8529], ["O", 0.6148, 0.9476, 0.8572], ["O", 0.509, 0.0086, 0.6382], ["Mg", 0.5005, 0.6605, 0.6615], ["O", 0.1508, 0.1523, 0.8014], ["O", 0.9874, 0.9937, 0.6382], ["Hf", 0.3508, 0.9774, 0.9377], ["O", 0.3351, 0.1259, 0.7554], ["O", 0.8254, 0.6592, 0.639], ["Hf", 0.3101, 0.357, 0.7995], ["O", 0.0014, 0.5243, 0.7473], ["O", 0.8198, 0.3953, 0.9115], ["O", 0.1553, 0.3147, 0.6396], ["O", 0.0016, 0.155, 0.6859], ["O", 0.162, 0.5029, 0.6886], ["Hf", 0.4959, 0.7295, 0.9306], ["O", 0.8291, 0.2578, 0.7416], ["Hf", 0.0458, 0.865, 0.8883], ["O", 0.4482, 0.4558, 0.7644], ["Mg", 0.0892, 0.1517, 0.9387], ["O", 0.3366, 0.1533, 0.9626], ["O", 0.6741, 0.4727, 0.6921], ["O", 0.3422, 0.6734, 0.9645], ["O", 0.8242, 0.3303, 0.6845], ["O", 0.9404, 0.6779, 0.9077], ["Hf", 0.8752, 0.7438, 0.8288], ["O", 0.1659, 0.8153, 0.6402], ["Hf", 0.6458, 0.1392, 0.6675], ["O", 0.4976, 0.4949, 0.6403], ["Hf", 0.716, 0.1432, 0.8339], ["O", 0.6737, 0.7844, 0.9062], ["O", 0.3358, 0.5558, 0.9122], ["Hf", 0.4192, 0.9206, 0.8693], ["O", 0.5194, 0.0174, 0.9644], ["Mg", 0.8369, 0.5121, 0.6595], ["O", 0.6764, 0.3503, 0.9632], ["O", 0.3823, 0.3586, 0.7013], ["Hf", 0.6885, 0.0834, 0.762], ["Hf", 0.4907, 0.3345, 0.6675], ["O", 0.7423, 0.5523, 0.8474], ["O", 0.9655, 0.9789, 0.9098], ["Hf", 0.5723, 0.3403, 0.8525], ["Mg", 0.5187, 0.8428, 0.7167], ["O", 0.8862, 0.1355, 0.8513], ["O", 0.0054, 0.5016, 0.64], ["O", 0.1473, 0.8443, 0.7436], ["O", 0.016, 0.5101, 0.9632], ["Mg", 0.061, 0.683, 0.7736], ["O", 0.5067, 0.0044, 0.7399], ["O", 0.4929, 0.4865, 0.9612], ["O", 0.3375, 0.6704, 0.6406], ["O", 0.1608, 0.0143, 0.6979], ["Mg", 0.0126, 0.3351, 0.6655], ["Mg", 0.958, 0.0725, 0.8189], ["O", 0.3163, 0.7652, 0.8412], ["O", 0.6635, 0.8269, 0.6396], ["O", 0.2962, 0.4374, 0.8413], ["O", 0.1344, 0.3247, 0.7438], ["Mg", 0.5154, 0.2486, 0.7766], ["Hf", 0.5683, 0.5061, 0.7281], ["O", 0.3338, 0.1817, 0.6399], ["O", 0.7661, 0.0991, 0.9082], ["O", 0.1564, 0.3275, 0.9636]]}, "definitions": "The barrier for holes is the channel's valence edge less the insulator's, and that for electrons is the insulator's conduction edge less the channel's. By our own rule, the glass's valence edge passes over one filled level for every 20 anions, which in oxides usually puts it 0.2 to 0.7 eV under the highest, and with nitrogen can put it further. Its conduction edge passes over up to as many empty levels that are spread over fewer than ten atoms.", "run_times": ["r²SCAN and HSE06 on the channel's crystal (8 atoms): 8 s on 16 vCPUs (Intel Xeon).", "melt, quench and vibrations of the glass with PET-MAD, 6 runs (104 atoms): 1,534 to 2,556 s each on 4 vCPUs (AMD EPYC).", "r²SCAN relaxation of the glass in the DFT code, 6 runs (104 atoms): 89 to 651 s each on 16 vCPUs (AMD EPYC, Intel Xeon).", "levels of the glass in the DFT code, once with HSE06 and twice with dielectric-dependent PBE0, 6 runs (104 atoms): 507 to 1,567 s each on 16 vCPUs (AMD EPYC, Intel Xeon).", "melt and quench of the insulator on the channel with PET-MAD, 10 runs (284 atoms): 724 to 2,176 s each on 16 vCPUs (AMD EPYC, Intel Xeon).", "r²SCAN relaxation of the stack in the DFT code, 10 runs (380 atoms): 258 to 568 s each on 16 vCPUs (AMD EPYC, Intel Xeon)."]}